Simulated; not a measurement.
{"formula": "BaAl2O4", "space_group": "P2_12_12_1", "property": "refractive index and optical absorption", "method": {"name": "r²SCAN by independent particles, moved to HSE06's gap, without excitons, local fields, phonons or spin–orbit coupling", "program": "dft", "known_error": "In our tests on 54 crystals with direct gaps over 1.2 eV, it missed the refractive index measured below the gap by 3% on average, while Abbe numbers were about a quarter too high, and absorption near the edge was often only half the measured."}, "notes": ["The remaining notes are on the crystal's structure and ground state.", "The gap in r²SCAN is typically 20 to 30% too narrow, by our tests."], "structure": {"cell": {"a": 5.226, "b": 8.827, "c": 9.04}, "sites": [["Ba", "4a", 0.0042, 0.004, 0.2523], ["Al", "4a", 0.0122, 0.3086, 0.9183], ["Al", "4a", 0.0154, 0.6993, 0.9166], ["O", "4a", 0.0705, 0.5038, 0.9209], ["O", "4a", 0.1416, 0.7634, 0.7482], ["O", "4a", 0.1826, 0.7734, 0.069], ["O", "4a", 0.1855, 0.775, 0.429]], "relaxed_in": "r²SCAN", "starting_structure": "a guess, made by putting other elements into another crystal's structure, and relaxing or resizing it with learned potentials"}, "values": {"refractive_index_at_long_wavelengths": 1.66, "electronic_permittivity": 2.76, "refractive_index_at_589_nm": 1.68, "birefringence_at_long_wavelengths": 0.002, "birefringence_at_589_nm": 0.003, "abbe_number": 58, "onset_of_direct_absorption_at_1_per_μm_eV": 6.58, "onset_above_band_gap_eV": 0.84, "onset_of_direct_absorption_at_10_per_μm_eV": 7.18, "direct_absorption_at_589_nm_per_μm": 0, "efficiency_of_an_ideal_solar_cell_0.5_μm_thick_by_direct_absorption_percent": 0.0}, "measured": ["Measured on BaAl2O4 (P63): refractive index 1.683 (at 589 nm)."], "ground_state": {"method": "r²SCAN", "program": "dft", "energy_above_hull_meV_per_atom": 0, "magnetic_order": "none"}, "notes_on_the_results": {"notes": ["Every transition is moved up by 1.05 eV, which makes the least direct gap 5.88 eV, as in HSE06. The band gap in HSE06 is 5.74 eV, and without phonons nothing is absorbed between the two.", "The transition across r²SCAN's least direct gap, at Γ, is weak: its Kane energy 2|p|²/m is 0.02 eV, as a mean over polarisations (0.06 along a, 0.00 along b and 0.00 along c). That is summed over the 2 transitions within about 0.03 eV of the lowest. The first transition at that point whose mean Kane energy is 1 eV or more lies 0.69 eV higher.", "Direct absorption that is under 1 per μm, but can still matter in a thick piece, begins at the least direct gap of 5.88 eV.", "Some polarisation reaches 1 per μm at 6.54 eV, and at 6.66 eV all of them do, a spread of 0.11 eV. By axis, it is first reached at 6.66 eV along a, 6.54 eV along b and 6.61 eV along c.", "Up to 13 eV, the mean ε₂, smoothed, has a peak of 3.8 at 10.0 eV.", "The onsets share the error of HSE06's gap. In our tests on crystals other than halides to which it gave 4 to 6 eV, HSE06 missed 14 measured band gaps by 0.4 eV on average, nearly always too narrow, and 28 edges of absorption by as much, either way.", "The remaining notes are on the crystal's structure and ground state.", "The crystal's relaxation began in space group P2_1 with 28 atoms in the primitive cell, and ended within 0.03 Å of the higher symmetry of space group P2_12_12_1."]}, "run_times": {"this_property": ["HSE06 single point with band energies (28 atoms, 12 k-points, bands at 6 k-points): 51 s on 16 vCPUs (AMD EPYC).", "r²SCAN single point with independent-particle optics, 2 runs (28 atoms, 54 k-points): 20 s (1 k-point for the optics, 75 empty bands) and 5.4 min (108 empty bands) on 16 vCPUs (AMD EPYC).", "Together these used 1.7 vCPU-hours."]}}